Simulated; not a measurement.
{"formula": "Ca4As3", "space_group": "Pbam", "property": "band gap under pressure", "method": {"name": "r²SCAN+rVV10, from cells of slightly less and more volume with the shape and atoms relaxed, at 0 K", "program": "our DFT code", "known_error": "In our tests of r²SCAN on nine mostly stiff crystals without moments, the gap's dE/d ln V was on average 1.0 eV from the measured one and its dE/dP 7 meV per GPa, though a soft crystal's error per GPa can be many times that."}, "caution": "The crystal's structure or ground state is in some doubt; see the notes after the results.", "structure": {"cell": {"a": 11.48, "b": 12.018, "c": 10.346}, "sites": [["Ca", "4e", 0, 0, 0.1852], ["Ca", "4g", 0.1014, 0.2929, 0], ["Ca", "4g", 0.2261, 0.5766, 0], ["Ca", "4h", 0.1247, 0.1365, 0.5], ["Ca", "8i", 0.0938, 0.7357, 0.2725], ["Ca", "8i", 0.1762, 0.4338, 0.3235], ["As", "4f", 0, 0.5, 0.1218], ["As", "4g", 0.1394, 0.8571, 0], ["As", "4h", 0.0388, 0.5975, 0.5], ["As", "4h", 0.1354, 0.8864, 0.5], ["As", "8i", 0.1631, 0.1763, 0.2335]], "relaxed_in": "r²SCAN+rVV10", "starting_structure": "a measured one from the Crystallography Open Database"}, "values": {"gap_slope_with_pressure_meV_per_GPa": -45.4, "gap_slope_with_log_volume_eV": 2.06, "least_direct_gap_slope_with_log_volume_eV": 1.35, "hydrostatic_bulk_modulus_GPa": 45.4}, "ground_state": {"method": "r²SCAN+rVV10", "program": "our DFT code", "energy_above_hull_meV_per_atom": 0, "band_gap_eV": 0.75, "magnetic_order": "none"}, "notes_on_the_results": {"notes": ["With 2% less and more volume (steps of 0.02 in ln V), and the shape and atoms relaxed, the pressure changes by +0.95 and −0.87 GPa, which is a bulk modulus of 45.4 GPa. Each 1% of volume changes a by 0.33%, b by 0.45% and c by 0.22%.", "The r²SCAN+rVV10 gap changes by −42 meV when squeezed and by +41 meV when stretched, so dE/d ln V is 2.06 eV and dE/dP is −45.4 meV per GPa.", "The least direct gap changes by −27 meV when squeezed and by +27 meV when stretched, so its dE/d ln V is 1.35 eV and its dE/dP is −29.7 meV per GPa.", "The remaining notes are on the crystal's structure and ground state.", "An estimate puts this formula's other structure higher. It rests on a stored DFT result in ABINIT's r²SCAN, shifted by a fit to the scale of our DFT code's r²SCAN+rVV10. Only the shift depends on a structure that a learned potential relaxed.", "At its size, the gap in r²SCAN+rVV10 is typically 20 to 40% too narrow, by our tests, and can be under half the real one."]}, "run_times": {"this_property": ["Our DFT code, r²SCAN+rVV10 relaxation in a fixed cell, 6 runs (56 atoms, 36 k-points): from 61 s (3 steps) to 2.0 min (5 steps) on 16 vCPUs (AMD EPYC), summing to 8.4 min.", "Our DFT code, r²SCAN+rVV10 single point with band energies, 3 runs (56 atoms, 3×3×3 k-mesh, bands at 64 k-points): 88 s to 1.8 min each on 16 vCPUs (AMD EPYC), summing to 4.9 min.", "Together these used 3.6 vCPU-hours."]}}